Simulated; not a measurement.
{"formula": "LuNi2B2C", "space_group": "I4/mmm", "property": "relaxed structure and ground state", "method": {"name": "AM05", "program": "VASP 6.6.1", "in_general": "The crystal is relaxed with density functional theory in VASP, a plane-wave PAW code, using AM05, a GGA functional, with spin. DFT starts from a learned potential's guess (PET-MAD or PET-OMat) where that lies near the starting structure, and from the starting structure too where the guess goes far. A few collinear magnetic orders are tried wherever a moment survives, and the relaxation keeps the starting symmetry unless such an order lowers it. All this is at 0 K, for perfectly ordered crystals, without zero-point energy, spin–orbit coupling, a Hubbard U or long-range dispersion forces. VASP gives the energies, forces and stresses, and our own optimiser moves the atoms and the cell, with the stress corrected for the finite cutoff."}, "values": {"volume_Å3_per_atom": 10.24, "density_g_per_cm3": 8.81, "band_gap_eV": 0.0, "magnetic_order": "none"}, "structure": {"cell": {"a": 3.429, "c": 10.455}, "sites": [["Lu", "2a", 0, 0, 0], ["Ni", "4d", 0, 0.5, 0.25], ["B", "4e", 0, 0, 0.3576], ["C", "2b", 0, 0, 0.5]], "relaxed_in": "AM05", "starting_structure": "a calculated one from the Materials Project", "before_relaxation": {"space_group": "I4/mmm", "cell": {"a": 3.466, "c": 10.546}, "sites": [["Lu", "2a", 0, 0, 0], ["Ni", "4d", 0, 0.5, 0.25], ["B", "4e", 0, 0, 0.359], ["C", "2b", 0, 0, 0.5]]}}, "notes_on_the_results": {"notes": ["Relaxed LuNi₂B₂C: space group I4/mmm, 6 atoms in the primitive cell, 10.24 Å³ per atom, 8.81 g/cm³", "Neighbours: Lu has 4 C at 2.42 Å, 8 B at 2.85 Å, 8 Ni at 3.13 Å and 4 Lu at 3.43 Å. Ni has 4 B at 2.05 Å, 4 Ni at 2.42 Å and 4 Lu at 3.13 Å [NiB₄ tetrahedron]. B has 1 C at 1.49 Å and 4 Ni at 2.05 Å. C has 2 B at 1.49 Å (180° apart) and 4 Lu at 2.42 Å.", "Elemental C couldn't be calculated in AM05, so there is no formation energy.", "Magnetism: no moments. No lower state came from starting with parallel spins.", "Band gap (AM05): none, so it is a metal. The density of states at the Fermi level, averaged over about 0.1 eV, is 0.57 per eV per atom."]}, "run_times": {"this_calculation": ["VASP, AM05 single point, 4 runs (6 atoms): from 22 s (72 k-points, spin-polarised, light settings) to 39 s (400 k-points, spin-polarised, light settings) on 16 vCPUs, summing to 2.0 min.", "The learned potential PET-OMat, finite-difference Hessian to precondition DFT's relaxation, 2 runs (6 atoms): 5 to 8 s each on 4 vCPUs.", "VASP, AM05 relaxation, 2 runs (6 atoms, 3 steps): 65 s (288 k-points) and 69 s (800 k-points) on 16 vCPUs.", "VASP, AM05 single point with band energies (6 atoms, 800 k-points, bands at 172 k-points): 62 s on 16 vCPUs (AMD EPYC).", "Together these used 85 vCPU-minutes."]}}